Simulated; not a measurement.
{"formula": "Ni2Pd", "space_group": "I4/mmm", "property": "magnetocrystalline anisotropy and orbital moments", "method": {"name": "r²SCAN with spin–orbit coupling, in the projected form, by second variation, summed by tetrahedra", "program": "dft", "known_error": "On 20 ferromagnetic metals in our tests, given their measured structures and orders, it had the measured easy direction for 16 and the anisotropy constant within a factor of two for 10, but another order can reverse its sign. r²SCAN has no unique form for spins that can tilt. On 60 random magnets with small cells, in the DFT code but with smearing, older PAW data and coarser k-meshes, the spin–orbit part in its multicollinear form, which we trust less, differed from the projected form's by a median of 21%, and had the other sign for 6. In the projected form, second variation came within 10% of self-consistent runs for 56 of the 58 of those that had both."}, "notes": ["The anisotropy is for 0 K, and includes the dipolar energy. We haven't tested the orbital moments against measurements.", "The remaining notes are on the crystal's structure and ground state.", "r²SCAN can give a metal moments that are too large, or that the real one lacks, and can choose the wrong order."], "values": {"anisotropy_constant_MJ_per_m3": -0.42, "anisotropy_energy_meV_per_magnetic_atom": -0.047, "easy_plane_at_right_angles_to": "c", "direction_is_clear_of_the_k_point_error": true, "field_that_turns_it_out_of_the_plane_T": 1.7, "spin_magnetisation_T": 0.6, "orbital_moments_μB": {"spins along c": {"Ni": 0.057, "Pd": 0.026}, "spins along a": {"Ni": 0.063, "Pd": 0.023}}}, "structure": {"cell": {"a": 2.645, "c": 10.399}, "sites": [["Ni", "4e", 0, 0, 0.3229], ["Pd", "2a", 0, 0, 0]], "relaxed_in": "r²SCAN", "starting_structure": "a calculated one from the Alexandria database"}, "ground_state": {"method": "r²SCAN", "program": "dft", "energy_above_hull_meV_per_atom": 47, "magnetic_order": "ferromagnetic"}, "notes_on_the_results": {"notes": ["Spin–orbit coupling is added to the collinear state by second variation. In r²SCAN the spin moments within atomic spheres are Ni 0.90, Pd 0.26 μB.", "The spins lie in the plane at right angles to c. Along c they cost 0.047 meV per magnetic atom more, so K = −0.42 MJ/m³, to within about 0.05 from the k-points and how they are summed.", "In meV per magnetic atom, the energy along a less that along c is made of −0.0333 from spin–orbit coupling in second variation with smearing, −0.0114 from removing the smearing and −0.0026 from the dipolar fields between the atoms (without a sample's shape). Half the change in each element's spin–orbit energy is Ni −0.0576, Pd +0.0198. That splits what two elements cause together equally between them, and would add up to the first part if second order were exact.", "Orbital moments are means over a site's atoms, projected on orthogonalised (Löwdin) atomic orbitals, in second variation, and positive where parallel to the atom's spin.", "As a magnet it has no easy axis, and so no magnetic hardness.", "The dipolar part is summed over the spin density of the run without spin–orbit coupling. It leaves out each atom's field on itself, taking an atom to be all the points that lie nearest to it.", "In its projected form, r²SCAN sees the spin density only along the direction that is being tested, so a tilt of the spins away from that direction has no exchange field.", "The finest k-mesh has 9,000 points. The directions' energies are summed on it by tetrahedra, which have no smearing but converge more slowly with the k-mesh. The density, the spin and orbital moments and the elements' shares have a Gaussian smearing of 0.1 eV. The PAW data and the cutoff, of 528 eV, are the defaults of the DFT code."]}, "run_times": {"this_property": ["r²SCAN single point (3 atoms, 1,125 k-points, spin-polarised): 20 s on 4 vCPUs (Intel Xeon).", "NumPy and SciPy, dipolar sum over the spin density: 2 s on 4 vCPUs (Intel Xeon).", "r²SCAN single point with force-theorem magnetic anisotropy, continued from the converged state (3 atoms, 1,125 k-points, 9,000-point k-mesh for the non-self-consistent bands, spin-polarised): 2.3 min on 4 vCPUs (Intel Xeon).", "Together these used 11 vCPU-minutes."]}}